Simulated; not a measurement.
{"formula": "NaMn2Mo2O10H3", "space_group": "C2/m", "property": "relaxed structure and formation energy", "method": {"name": "r²SCAN+U (U = 1.7 eV on Mn and 2.7 eV on Mo)", "program": "dft", "known_error": "On oxides and halides with a U in our tests, it missed measured formation enthalpies by 0.03 eV per atom and volumes by 1% on average. Its competing phases and elements may have used any of our builds. Put on one zero, their energies agreed within 0.13 meV per atom in nine of ten, but about one magnetic run in fifty ended in another state."}, "notes": ["A learned potential took the relaxation's first steps, and DFT finished it. No distortion of lower symmetry was looked for, except any that an order of spins or orbitals brings, so the crystal may be unstable against one.", "The hull is built from a list of measured and predicted phases of these elements, in the same method. Most of those were relaxed by a learned potential and then loosely by DFT, which in a few left the potential's cell as it was.", "The energies of the metals with a U, and of O₂, F₂ and Cl₂, each have a shift that is fitted to measured formation enthalpies.", "A label such as O1 counts that element's sites, in the structure's order.", "The formation energy is relative to bcc Na, Mn's fitted energy, Mo's fitted energy, O₂'s fitted energy and H₂ molecules.", "The relaxed crystal is itself among the listed phases, one from the Materials Project.", "Its gap is called direct or indirect in the zone of the magnetic cell, which is twice as large as the crystal's primitive cell and folds its bands.", "In our tests on oxides of divalent Mn or Ni, the gap in r²SCAN with a U was mostly too narrow, by up to 1.8 eV.", "r²SCAN+U can choose the wrong magnetic order, or give one to a crystal that really has none."], "structure": {"cell": {"a": 9.473, "b": 6.529, "c": 7.679, "beta": 115.97}, "sites": [["Na", "2a", 0, 0, 0], ["Mn", "4f", 0.25, 0.25, 0.5], ["Mo", "4i", 0.4149, 0, 0.2057], ["O", "4i", 0.142, 0, 0.5825], ["O", "4i", 0.2573, 0, 0.9774], ["O", "4i", 0.3306, 0, 0.3778], ["O", "8j", 0.0337, 0.2804, 0.2353], ["H", "2c", 0, 0, 0.5], ["H", "4i", 0.1737, 0, 0.7223]], "relaxed_in": "r²SCAN+U (U = 1.7 eV on Mn and 2.7 eV on Mo)", "before_relaxation": {"source": "a calculated one from the Materials Project", "space_group": "C2/m", "cell": {"a": 9.432, "b": 6.476, "c": 7.621, "beta": 116.13}, "sites": [["Na", "2a", 0, 0, 0], ["Mn", "4f", 0.25, 0.25, 0.5], ["Mo", "4i", 0.4153, 0, 0.2055], ["O", "4i", 0.1428, 0, 0.584], ["O", "4i", 0.2565, 0, 0.9753], ["O", "4i", 0.3304, 0, 0.3788], ["O", "8j", 0.0353, 0.2792, 0.2355], ["H", "2c", 0, 0, 0.5], ["H", "4i", 0.1754, 0, 0.7258]]}}, "values": {"formation_energy_eV_per_atom": -1.85, "energy_above_hull_meV_per_atom": 0, "band_gap_eV": 2.55, "gap_is_direct": true, "least_direct_gap_eV": 2.55, "density_g_per_cm3": 3.79, "volume_Å3_per_atom": 11.86, "magnetic_order": "antiferromagnetic", "kind_of_order_is_decided_in_this_method": true, "net_moment_μB_per_formula_unit": 0.0, "dimensions_of_bonding": 3, "is_polar": false, "nearest_neighbours_Å": {"O–H": 0.98, "Mo–O": 1.74, "Mn–O": 2.16, "Na–O": 2.49}, "neighbours": {"Na": "8 O (4 at 2.49, 2 at 2.52 and 2 at 3.20 Å)", "Mn": "6 O (2 at 2.16, 2 at 2.17 and 2 at 2.18 Å) [MnO₆ octahedron, angles 82 to 98°]", "Mo": "4 O (1 at 1.74, 2 at 1.77 and 1 at 1.82 Å) [MoO₄ tetrahedron]", "O1": "2 H at 0.98 and 1.21 Å (108° apart) and 2 Mn at 2.16 Å (Mn–O–Mn 98°)", "O2": "1 Mo at 1.74 Å and 1 Na at 2.52 Å", "O3": "1 Mo at 1.82 Å, 2 Mn at 2.18 Å and 1 Na at 3.20 Å", "O4": "1 Mo at 1.77 Å, 1 Mn at 2.17 Å (Mo–O–Mn 119°) and 1 Na at 2.49 Å", "H1": "2 O at 1.21 Å (180° apart)", "H2": "1 O at 0.98 Å, facing 1 O at 1.76 Å (O–H···O 172°)"}, "shortest_distances_of_other_pairs_Å": {"Mn–Mn": 3.26, "Mn–Mo": 3.4, "Na–Mo": 3.54, "Na–Mn": 3.88}, "lowest_mixture_of_other_formulas": [{"formula": "MnMoO4", "space_group": "P2/c", "share_of_atoms": 0.417, "formation_energy_eV_per_atom": -2.067, "structure_is_from": "the Materials Project"}, {"formula": "Na2MoO4·2H2O", "space_group": "Pbca", "share_of_atoms": 0.361, "formation_energy_eV_per_atom": -1.669}, {"formula": "Mn3O4", "space_group": "I4_1/amd", "share_of_atoms": 0.097, "formation_energy_eV_per_atom": -2.061}, {"formula": "H2O", "space_group": "Cmc2_1", "share_of_atoms": 0.083, "formation_energy_eV_per_atom": -1.094, "structure_is_from": "the Materials Project"}, {"formula": "MoO2", "space_group": "P4_2/mnm", "share_of_atoms": 0.042, "formation_energy_eV_per_atom": -2.052, "structure_is_from": "the Materials Project"}], "energy_above_that_mixture_meV_per_atom": -9}, "notes_on_the_results": {"notes": ["Through its 8 O, Na shares edges with 4 Mn and 2 Mo, and corners with 4 Mo. Through its 6 O, Mn shares edges with 2 Na and 2 Mn, and corners with 4 Mo. Through its 4 O, Mo shares an edge with 1 Na, and corners with 2 Na and 4 Mn.", "The MnMoO₄ in the mixture lies 17 meV per atom below a measured form, which is in space group C2/m (COD 1527061).", "No other structure of this formula was found to lie lower.", "Occupations of the d shells' natural orbitals, out of 1 for each spin, with U = 1.7 eV on Mn and 2.7 eV on Mo: Mn, majority 1.00 × 3, 0.98, 0.97 and minority 0.10, 0.09, 0.03, 0.02 × 2; Mo, majority 0.41 × 2, 0.40, 0.39, 0.38 and minority 0.40 × 3, 0.39 × 2."]}, "run_times": {"relaxation_and_ground_state": ["r²SCAN+U single point, 2 runs (18 atoms, 48 k-points, spin-polarised): 10 s (light settings) and 11 s on 4 vCPUs.", "r²SCAN+U single point, 4 runs (spin-polarised): from 11 s (18 atoms, 196 k-points) to 14 s (36 atoms, 96 k-points) on 16 vCPUs (AMD EPYC), summing to 49 s.", "r²SCAN+U relaxation (18 atoms, 48 k-points, spin-polarised, 7 steps): 40 s on 4 vCPUs (Intel Xeon Platinum 8488C).", "r²SCAN+U single point, 7 runs (spin-polarised, light settings): from 8 s (18 atoms, 48 k-points) to 19 s (36 atoms, 24 k-points) on 16 vCPUs (Intel Xeon), summing to 91 s.", "r²SCAN+U single point, 3 runs (18 atoms, spin-polarised, light settings): from 15 s to 24 s (both of those: 48 k-points) on 4 vCPUs (Intel Xeon), summing to 61 s.", "r²SCAN+U single point with band energies (36 atoms, 96 k-points, bands at 70 k-points, spin-polarised): 25 s on 16 vCPUs (AMD EPYC).", "r²SCAN+U single point with band energies (36 atoms, 96 k-points, bands at 31 k-points, spin-polarised): 4 s on one H100 GPU.", "Together these used 52 vCPU-minutes and 4 s of an H100."]}}